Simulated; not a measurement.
{"formula": "Y3Co5B2", "space_group": "P4/mbm", "property": "a calculation that gave no result", "of": {"calculation": "magnetocrystalline anisotropy", "settings": {"functional": "r2SCAN", "self-consistent": false}}, "method": {"name": "magnetocrystalline anisotropy, for the crystal as relaxed in r²SCAN", "program": "dft"}, "notes": ["The remaining notes are on the crystal's structure and ground state.", "r²SCAN puts the magnetic metals Cr, Fe and Co too low in energy beside many of their compounds, so one that has been made can seem unstable, most of all where that element is among its competing phases.", "r²SCAN can give a metal moments that are too large, or that the real one lacks, and can choose the wrong order."], "caution": "The crystal's structure or ground state is in some doubt; see the notes after the results.", "structure": {"cell": {"a": 9.439, "c": 3.138}, "sites": [["Y", "2a", 0, 0, 0], ["Y", "4g", 0.1756, 0.6756, 0], ["Co", "2c", 0, 0.5, 0.5], ["Co", "8j", 0.0706, 0.2434, 0.5], ["B", "4g", 0.3852, 0.8852, 0]], "relaxed_in": "r²SCAN", "starting_structure": "a guess, made by putting other elements into a known structure and scaling its cell"}, "ground_state": {"method": "r²SCAN", "program": "dft", "energy_above_hull_meV_per_atom": 134, "magnetic_order": "antiferromagnetic", "kind_of_order_is_decided_in_this_method": false}, "notes_on_the_results": {"notes": ["The anisotropy is not settled, since the spins' response to spin–orbit coupling comes out unstable. An unstable response may be the method's fault, or the calculated collinear order may be no minimum.", "The remaining notes are on the crystal's structure and ground state.", "The magnetic order is undecided, since the lowest states are too close to rank with confidence.", "In its magnetic order, a distortion strains the crystal by up to 0.3% and shifts atoms by up to 0.03 Å, which is averaged out in the structure that is given."]}, "run_times": {"this_calculation": ["r²SCAN single point with force-theorem magnetic anisotropy, stopped by an error, 3 runs (20 atoms, 162 k-points, spin-polarised): 2.7 to 7.5 min each on 16 vCPUs (Intel Xeon), summing to 13 min."]}}